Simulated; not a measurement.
{"formula": "RbI", "space_group": "Fm-3m", "property": "relaxed structure and ground state", "method": {"name": "PBE+D3", "program": "dft", "in_general": "The crystal is relaxed with density functional theory in a plane-wave PAW code, using PBE+D3, with spin. That is PBE, a GGA functional, with the D3(BJ) correction for dispersion forces. DFT starts from a learned potential's guess (PET-MAD or PET-OMat) where that lies near the starting structure, and from the starting structure too where the guess goes far. A few collinear magnetic orders are tried wherever a moment survives, and the relaxation keeps the starting symmetry unless such an order lowers it. All this is at 0 K, for perfectly ordered crystals, without zero-point energy, spin–orbit coupling or a Hubbard U.", "caveats": ["Spin–orbit coupling, which is left out, may narrow this gap. In our tests on 207 iodides, pooled over methods from PBE and r²SCAN to hybrids and G₀W₀, it took 0.2 eV off the gap in the median, and up to 0.5."]}, "structure": {"cell": {"a": 7.322}, "sites": [["Rb", "4a", 0, 0, 0], ["I", "4b", 0.5, 0.5, 0.5]], "relaxed_in": "PBE+D3", "starting_structure": "a measured one from the Crystallography Open Database", "before_relaxation": {"space_group": "Fm-3m", "cell": {"a": 7.329}, "sites": [["Rb", "4a", 0, 0, 0], ["I", "4b", 0.5, 0.5, 0.5]]}}, "values": {"volume_Å3_per_atom": 49.07, "density_g_per_cm3": 3.59, "formation_energy_eV_per_atom": -1.526, "band_gap_eV": 3.92, "least_direct_gap_eV": 3.92, "magnetic_order": "none"}, "measured": ["Measured at an unlisted temperature: a = 7.342 Å (Wyckoff, Crystal Structures, volume 1, 1963; COD 9008710). The relaxed volume is 0.8% smaller.", "The calculation began from the structure of COD 9009738 (the Crystallography Open Database).", "That cell is probably in kX units, and so 0.2% too short, which makes its volume 0.6% too small."], "notes_on_the_results": {"notes": ["Relaxed RbI: space group Fm-3m, 2 atoms in the primitive cell, 49.07 Å³ per atom, 3.59 g/cm³", "Neighbours: Rb has 6 I at 3.66 Å [RbI₆ octahedron]. I has 6 Rb at 3.66 Å.", "Formation energy: −1.526 eV per atom, from bcc Rb (space group Im-3m) and solid I₂ (space group Cmce).", "Magnetism: no moments survive from a start with parallel spins.", "Band gap (PBE+D3): 3.92 eV, direct, at Γ. Spin–orbit coupling, which is left out, may narrow this gap. In our tests on 207 iodides, pooled over methods from PBE and r²SCAN to hybrids and G₀W₀, it took 0.2 eV off the gap in the median, and up to 0.5."]}, "run_times": {"this_calculation": ["PBE+D3 single point (2 atoms, 5×5×5 k-mesh, spin-polarised): 2 s on 4 vCPUs (Intel Xeon).", "PBE+D3 relaxation, 2 runs (2 atoms): 3 s (5×5×5 k-mesh, 5 steps) and 6 s (7×7×7 k-mesh, 2 steps) on 4 vCPUs (Intel Xeon).", "PBE+D3 single point with band energies, 2 runs (2 atoms, 5×5×5 k-mesh): 1 s (bands at 2 k-points) and 3 s (bands at 29 k-points) on 4 vCPUs (Intel Xeon).", "s-dftd3, D3 dispersion energies at several volumes (2 atoms): 1 s on 4 vCPUs (AMD EPYC).", "Together these used 64 vCPU-seconds."]}}